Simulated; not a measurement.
{"formula": "Rb2BaMgCl6", "space_group": "P2_1/c", "property": "refractive index and optical absorption", "method": {"name": "r²SCAN+rVV10 by independent particles, moved to HSE06's gap, without excitons, local fields, phonons or spin–orbit coupling", "program": "dft", "known_error": "In our tests on 54 crystals with direct gaps over 1.2 eV, it missed the refractive index measured below the gap by 3% on average, while Abbe numbers were about a quarter too high, and absorption near the edge was often only half the measured."}, "notes": ["The onsets rest on HSE06's gap, which is too narrow in such halides, and leave out excitons, which lower a real edge and so take back part of that error. In our tests on five, that gap lay from 1.5 eV under the measured edge of absorption to 0.3 above it.", "The remaining notes are on the crystal's structure and ground state.", "The gap of a halide in r²SCAN+rVV10 is typically 25 to 35% too narrow, by our tests."], "structure": {"cell": {"a": 7.388, "b": 7.705, "c": 12.908, "beta": 124.26}, "sites": [["Rb", "4e", 0.2737, 0.0648, 0.7528], ["Ba", "2a", 0, 0, 0], ["Mg", "2d", 0.5, 0, 0.5], ["Cl", "4e", 0.187, 0.0214, 0.2748], ["Cl", "4e", 0.2663, 0.6787, 0.0441], ["Cl", "4e", 0.3739, 0.2245, 0.0475]], "relaxed_in": "r²SCAN+rVV10", "starting_structure": "a calculated one from the Alexandria database"}, "values": {"refractive_index_at_long_wavelengths": 1.64, "electronic_permittivity": 2.68, "refractive_index_at_589_nm": 1.66, "birefringence_at_long_wavelengths": 0.002, "birefringence_at_589_nm": 0.003, "abbe_number": 48, "onset_of_direct_absorption_at_1_per_μm_eV": 6.78, "onset_above_band_gap_eV": 0.15, "onset_of_direct_absorption_at_10_per_μm_eV": 7.31, "direct_absorption_at_589_nm_per_μm": 0, "efficiency_of_an_ideal_solar_cell_0.5_μm_thick_by_direct_absorption_percent": 0.0}, "ground_state": {"method": "r²SCAN+rVV10", "program": "dft", "energy_above_hull_meV_per_atom": 60, "magnetic_order": "none"}, "notes_on_the_results": {"notes": ["Every transition is moved up by 0.74 eV, which makes the least direct gap 6.71 eV, as in HSE06. The band gap in HSE06 is 6.63 eV, and without phonons nothing is absorbed between the two.", "The transition across r²SCAN+rVV10's least direct gap, at Γ, is forbidden or nearly so: its Kane energy 2|p|²/m is under 0.01 eV. The first transition at that point whose mean Kane energy is 1 eV or more lies 0.06 eV higher.", "The polarisations' onsets lie close together: their spread, from where one reaches 1 per μm to where all do, is 0.02 eV.", "Up to 14 eV, the mean ε₂, smoothed by 0.1 eV, has peaks of 2.9 at 7.7 eV and 4.0 at 9.9 eV."]}, "run_times": {"this_property": ["HSE06 single point with band energies (20 atoms, 8 k-points, bands at 4 k-points): 29 s on 16 vCPUs (Intel Xeon).", "r²SCAN+rVV10 single point with independent-particle optics (20 atoms, 36 k-points, 205 bands, k·p interpolation between the k-points): 52 s on 16 vCPUs (Intel Xeon).", "r²SCAN+rVV10 single point with independent-particle optics (20 atoms, 36 k-points, 1 k-point for the optics, 76 empty bands): 18 s on 16 vCPUs (Intel Xeon).", "Together these used 26 vCPU-minutes."]}}